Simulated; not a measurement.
{"formula": "LaZn3As3", "space_group": "P6_3/mmc", "property": "Bader charges", "method": {"name": "r²SCAN, with Bader's analysis of the density", "program": "our DFT code", "known_error": "In our tests on over 100 crystals, our DFT code's and VASP's mean charges of an element differed by 0.01 e in the median, and by about 0.3 e at most, in perchlorates, where our DFT code's match a calculation with all the electrons."}, "notes": ["Sites are numbered by element in the order of the structure's list, and are given only where an element's atoms differ by 0.05 e or more.", "A Bader charge is not an oxidation state: in a salt it's usually smaller, and in an alloy it also counts how the atoms share the space.", "Our own script averages the atoms' charges, and gives any maximum of the density on a bond between two like atoms of a non-metal or metalloid to those atoms."], "caution": "The crystal's structure or ground state is in some doubt; see the notes after the results.", "structure": {"cell": {"a": 4.186, "c": 20.756}, "sites": [["La", "2a", 0, 0, 0], ["Zn", "2c", "1/3", "2/3", 0.25], ["Zn", "4f", "1/3", "2/3", 0.6303], ["As", "2d", "1/3", "2/3", 0.75], ["As", "4f", "1/3", "2/3", 0.0891]], "relaxed_in": "r²SCAN", "starting_structure": "a guess, made by putting other elements into another crystal's structure, and relaxing or resizing it with learned potentials"}, "values": {"mean_charges_e": {"La": 1.64, "Zn": 0.58, "As": -1.13}, "charges_of_unlike_sites_e": {"As1": -0.88, "As2": -1.25}, "mean_basin_volumes_Å3": {"La": 21.9, "Zn": 16.1, "As": 29.1}}, "ground_state": {"method": "r²SCAN", "program": "our DFT code", "energy_above_hull_meV_per_atom": 11, "magnetic_order": "none"}, "notes_on_the_results": {"notes": ["The remaining notes are on the crystal's structure and ground state.", "The crystal lies 11 meV per atom above another structure of this formula, one built by analogy with a form of PuZn₃As₃, in space group R-3.", "Another structure of this formula, a measured one (COD 4326722) in space group Pnma, lies 8 meV per atom below the crystal.", "In r²SCAN, a gap as narrow as this crystal's is often half the real one, or less."]}, "run_times": {"this_property": ["Our DFT code, r²SCAN single point with Bader charges (14 atoms, 162 k-points): 28 s on 4 vCPUs (AMD EPYC)."]}}